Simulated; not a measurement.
{"formula": "LuTa7O19", "space_group": "P-6c2", "property": "effective masses", "method": {"name": "r²SCAN without spin–orbit coupling or phonons, as the bare bands' conductivity masses, averaged over each edge's carriers at 300 K", "program": "The DFT code and BoltzTraP2 26.3.1"}, "notes": ["A carrier's mass is the harmonic mean over directions.", "The distance to the next band is the least at one k-point, among the states within 0.1 eV of the edge.", "Spin–orbit coupling on its heavy atoms can change the masses markedly.", "r²SCAN puts lutetium's filled 4f level too high, so it may form the valence top here or mix into it, where a real crystal's doesn't.", "Coordinates of k are in the reciprocal axes of the conventional cell.", "The remaining notes are on the crystal's structure and ground state.", "In a wide-gap oxide of Ti, V, Nb, Ta, Mo or W, the gap in r²SCAN is typically 0 to 15% below the measured edge of absorption, by our tests.", "With spin–orbit coupling a gap in r²SCAN is usually too narrow, so it needn't be nearer the real one than the gap without."], "caution": "Some of these results are doubtful; see the notes after them.", "structure": {"cell": {"a": 6.202, "c": 19.881}, "sites": [["Lu", "2a", 0, 0, 0], ["Ta", "2c", "1/3", "2/3", 0], ["Ta", "12l", 0.0268, 0.333, 0.1556], ["O", "4g", 0, 0, 0.1314], ["O", "4h", "1/3", "2/3", 0.1654], ["O", "6k", 0.0457, 0.2909, 0.25], ["O", "12l", 0.0963, 0.3742, 0.0554], ["O", "12l", 0.4206, 0.0869, 0.6531]], "relaxed_in": "r²SCAN", "starting_structure": "a calculated one from the Materials Project"}, "values": {"electron_mass_mₑ": 3.5, "electron_masses_by_direction_mₑ": {"in the ab plane": 7.1, "along c": 1.7}, "electron_density_of_states_mass_mₑ": 11, "effective_density_of_conduction_states_at_300_K_per_cm3": 9.5e+20, "conduction_bottom_at": "near k = (0.29, 0.24, 0)", "distance_to_the_next_conduction_band_eV": 0.0, "hole_mass_mₑ": 7.0, "hole_masses_by_direction_mₑ": {"in the ab plane": 5.8, "along c": 12}, "hole_density_of_states_mass_mₑ": 8.1, "effective_density_of_valence_states_at_300_K_per_cm3": 5.8e+20, "valence_top_at": "Γ", "distance_to_the_next_valence_band_eV": 0.0}, "ground_state": {"method": "r²SCAN", "program": "dft", "energy_above_hull_meV_per_atom": 5, "magnetic_order": "none"}, "notes_on_the_results": {"notes": ["Two bands meet at the valence top, to within 5 meV.", "HSE06 puts the conduction bottom at K, so the electrons' masses may differ from these.", "The remaining notes are on the crystal's structure and ground state.", "The ground state's band edges weren't searched for again with spin–orbit coupling, so its gap with that may be too wide."], "on_the_method": {"known_error": "We have no test on bands as narrow as its electrons' and holes', whose masses depend strongly on the functional, and whose real carriers often hop as small polarons."}}, "run_times": {"this_property": ["r²SCAN single point with band energies, 7 runs (54 atoms, 32 k-points): from 15 s (bands at 1 k-point) to 4.5 min (bands at 320 k-points) on 16 vCPUs (AMD EPYC), summing to 14 min.", "BoltzTraP2, band interpolation and Boltzmann transport (54 atoms, 22 bands, 225 irreducible k-points): 27 s on 4 vCPUs (AMD EPYC).", "Together these used 3.9 vCPU-hours."]}}